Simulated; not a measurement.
{"material": "amorphous SiO₂/largely crystalline HfO₂ with an oxide layer of 75% Sr and 25% La", "family": "dipole layers between amorphous silica and largely crystalline hafnia", "design": {"dopant": "La", "codopant": "Sr", "share": 75}, "added_cations_1e14_per_cm2": {"La": 1.81, "Sr": 5.44}, "method": "Learned potentials made this structure. NEP89 quenched the two films, and PET-MAD relaxed them, and then, with every mass set to 25 u, melted the middle of the stack at 5000 K, held it at 3200 K for 4.5 ps, cooled it to 1400 K in 9 ps and then to 100 K, and relaxed it. r²SCAN at 500 eV (PAW, Γ point, dipole correction) then relaxed it for up to 12 steps, towards 0.12 eV/Å. Atoms tagged 0 stayed where the potentials put them, and those tagged 2 moved as one body. The undoped stacks' and crystalline oxides' values were calculated beforehand in the DFT code, with the same PAW files. A threshold shift is the vacuum step of a blank, which is the same stack with a layer of HfO₂, less this stack's.", "check_against_measurements": "This method missed its check: for six elements, differences between mean shifts were 0.32 V off, where 0.25 was allowed and predicting no change gives 0.44. That supports a large change's direction, and not its size. The other quantities are unchecked. Measured with Sr alone, in other stacks: the most negative of five caps of unknown dose (Kirsch et al., Applied Physics Letters, 2008), whose shifts were 0.25 to 0.6 V in size (Sivasubramani et al., VLSI Symposium 2007).", "limits": "There is no silicon channel, gate metal or fixed charge, and the layer was put at the interface by hand. The potentials have no explicit long-range electrostatics. PET-MAD's energies favour large dipoles more than r²SCAN's do, so it probably exaggerates differences between layers. The slab's free faces can set its gap. The melt's height is fixed by an assumed volume for each oxide, which the added thickness mostly repeats.", "note": "This is one small glass. Its step scatters from glass to glass by 0.6 to 1.2 V, depending on the layer, so only the mean of many is a prediction. A state's shares are as the DFT code divides it among the atoms, and another division would give other shares.", "zero_of_the_shifts": "The blank only adds HfO₂ to HfO₂, which should shift nothing, yet its vacuum step lies 0.26 ± 0.05 V from that of the stack with no layer, for an unknown cause. So the zero of these shifts is unsure by about that much, and those from the blank were mostly more negative than the measured ones.", "threshold_shift_of_all_cells_V": {"mean": -1.017, "standard_error": 0.077, "cells": 128, "mean_from_the_stack_with_no_layer": -0.752}, "r2SCAN": {"vacuum_step_hafnia_less_silica_eV": -0.5, "slab_gap_eV": 4.35, "highest_filled_state_shares": {"O": 0.95, "Si": 0.0, "Hf": 0.05, "Sr": 0.0, "La": 0.0}, "lowest_empty_state_shares": {"O": 0.27, "Si": 0.01, "Hf": 0.13, "Sr": 0.02, "La": 0.56}, "threshold_shift_V": -1.322, "largest_force_left_eV_per_angstrom": 0.084, "dopants": {"La": {"effective_coordination_number": 5.14, "oxygen_bond_angstrom": 2.444, "share_of_its_oxygens_on_Si": 0.36, "share_of_its_oxygens_on_Hf": 0.82}, "Sr": {"effective_coordination_number": 6.0, "oxygen_bond_angstrom": 2.604, "share_of_its_oxygens_on_Si": 0.41, "share_of_its_oxygens_on_Hf": 0.78}}, "Si_O_Si_bridges": 40, "oxygens_on_one_Si": 16, "O_O_bonds": 0}, "structure_from_the_learned_potentials": {"cell_angstrom": [10.5, 10.5, 29.0], "elements": "O O Si O O O O O O Si Si Si Si O O Si O Si O O O Si Si O O Si O O Si O O O O Si O Si Si O O Si O O O O O O O O Si O O O Si O O O O Si Si Si Si O Si Si O O O O O Si O O Hf O O Hf O Hf Hf O O O Hf Hf O O Hf O Hf O Hf O O O Hf O Hf O O O O O Hf O O O O O O O O O O O O O O O O Hf O O Hf Hf O O O Hf O O Hf Hf O O O Hf O O Hf Hf O Hf Hf Hf O O O O O Sr Sr Sr La O O La O Sr Sr O Sr", "tags": "11001001010010001110111011101010100111100110100101100101011000010011101021212121212121112222221211111221222211121111211111121122221122221221212211111111111111111", "positions_angstrom": [[9.008, 5.208, 17.841], [4.498, 8.746, 9.754], [0.344, 5.976, 6.082], [9.718, 9.804, 5.27], [4.19, 2.87, 10.344], [4.152, 6.838, 7.768], [7.251, 0.693, 5.154], [8.772, 4.671, 11.447], [0.529, 8.757, 7.389], [6.257, 0.735, 12.642], [0.458, 9.596, 8.761], [3.5, 6.407, 6.341], [6.088, 6.09, 11.618], [6.832, 5.11, 6.632], [0.654, 3.058, 7.813], [5.507, 4.121, 6.5], [7.08, 0.097, 9.574], [0.266, 8.156, 10.63], [8.0, 5.608, 9.004], [6.113, 8.684, 7.774], [0.909, 2.516, 10.435], [5.419, 3.638, 9.626], [8.597, 5.878, 10.478], [4.323, 5.068, 5.885], [2.884, 7.404, 16.648], [1.564, 7.378, 15.707], [3.662, 4.161, 12.603], [5.189, 3.599, 8.008], [0.188, 2.08, 9.078], [5.562, 2.706, 5.628], [7.41, 6.927, 11.057], [8.28, 10.356, 7.358], [7.63, 1.19, 11.762], [6.818, 10.139, 8.041], [4.544, 0.043, 5.238], [1.01, 2.132, 12.034], [3.891, 2.737, 11.95], [5.786, 9.806, 11.912], [9.727, 9.242, 9.843], [5.759, 1.071, 5.791], [3.595, 9.379, 7.389], [4.905, 7.246, 11.784], [6.76, 2.77, 9.842], [9.48, 6.137, 7.011], [2.606, 1.739, 12.144], [8.721, 3.647, 7.362], [3.735, 7.748, 5.379], [1.51, 8.696, 9.708], [0.486, 8.895, 5.755], [9.137, 1.852, 9.534], [10.05, 6.709, 10.453], [1.92, 6.02, 6.559], [4.563, 8.34, 8.193], [9.99, 4.235, 15.503], [1.916, 9.595, 5.31], [5.632, 5.056, 10.43], [0.292, 7.362, 5.185], [4.594, 8.794, 11.36], [7.687, 1.522, 10.137], [8.717, 0.44, 5.886], [3.476, 9.358, 5.76], [0.119, 4.393, 5.603], [10.071, 3.192, 6.597], [8.704, 4.323, 16.487], [9.642, 1.796, 5.885], [0.574, 0.648, 8.385], [3.25, 9.241, 12.086], [0.31, 0.687, 12.424], [5.15, 1.889, 12.599], [8.234, 5.179, 7.499], [6.874, 0.402, 14.071], [5.866, 0.78, 7.388], [6.602, 5.858, 22.319], [0.184, 7.473, 16.576], [4.853, 6.972, 22.028], [1.708, 0.543, 16.368], [6.601, 4.485, 23.791], [3.682, 7.157, 18.496], [1.355, 3.194, 23.419], [10.244, 0.02, 15.515], [3.104, 4.485, 23.79], [6.462, 0.636, 19.979], [8.354, 8.445, 23.415], [1.57, 4.21, 16.138], [1.356, 9.7, 21.832], [0.415, 8.438, 12.185], [8.296, 4.587, 19.72], [10.325, 0.474, 20.23], [3.102, 5.858, 22.316], [3.103, 9.735, 23.791], [10.103, 0.612, 22.315], [10.103, 4.488, 23.792], [3.103, 2.044, 23.846], [6.603, 7.294, 23.844], [1.268, 9.79, 19.721], [1.355, 4.449, 21.835], [9.431, 9.225, 16.868], [1.316, 2.38, 16.912], [3.971, 2.838, 19.132], [4.814, 5.576, 17.971], [8.237, 10.368, 18.002], [8.351, 4.45, 21.836], [8.354, 3.194, 23.418], [6.648, 3.522, 18.998], [10.103, 2.046, 23.843], [3.102, 7.294, 23.841], [4.853, 1.723, 22.028], [10.103, 7.297, 23.843], [1.73, 7.797, 19.216], [8.58, 7.31, 13.639], [5.044, 8.595, 18.675], [8.352, 9.699, 21.831], [5.363, 7.585, 14.833], [3.437, 0.244, 17.39], [9.139, 2.83, 19.409], [2.859, 0.45, 20.112], [8.353, 6.974, 22.027], [3.442, 4.204, 15.575], [1.533, 5.966, 14.879], [7.198, 6.885, 14.882], [7.743, 8.338, 16.186], [10.032, 5.65, 20.191], [1.757, 9.895, 13.167], [6.603, 0.609, 22.318], [2.563, 0.497, 14.597], [5.887, 1.335, 17.468], [10.102, 9.738, 23.784], [1.354, 8.444, 23.415], [4.853, 9.696, 21.834], [1.355, 1.726, 22.028], [7.675, 1.701, 18.518], [0.197, 6.616, 18.568], [4.854, 4.447, 21.833], [6.604, 2.044, 23.844], [6.604, 9.735, 23.79], [4.854, 8.442, 23.417], [0.747, 9.955, 17.797], [8.353, 1.725, 22.027], [3.103, 0.609, 22.319], [4.528, 0.927, 18.934], [1.353, 6.974, 22.026], [4.934, 4.552, 19.688], [10.102, 5.86, 22.319], [4.854, 3.193, 23.417], [3.416, 5.862, 20.137], [9.319, 8.083, 18.749], [6.233, 5.589, 13.139], [8.173, 2.791, 16.728], [6.649, 5.812, 20.209], [8.369, 9.099, 12.156], [9.199, 1.854, 14.339], [5.52, 3.579, 16.549], [7.257, 8.78, 19.644], [1.685, 8.519, 14.611], [1.414, 5.102, 17.869], [3.911, 5.934, 14.001], [7.448, 5.061, 15.745], [1.165, 2.968, 19.642], [10.221, 5.539, 13.137], [0.465, 3.196, 13.077], [5.452, 9.76, 15.964]]}, "structure_after_r2SCAN": {"cell_angstrom": [10.5, 10.5, 29.0], "elements": "O O Si O O O O O O Si Si Si Si O O Si O Si O O O Si Si O O Si O O Si O O O O Si O Si Si O O Si O O O O O O O O Si O O O Si O O O O Si Si Si Si O Si Si O O O O O Si O O Hf O O Hf O Hf Hf O O O Hf Hf O O Hf O Hf O Hf O O O Hf O Hf O O O O O Hf O O O O O O O O O O O O O O O O Hf O O Hf Hf O O O Hf O O Hf Hf O O O Hf O O Hf Hf O Hf Hf Hf O O O O O Sr Sr Sr La O O La O Sr Sr O Sr", "tags": "11001001010010001110111011101010100111100110100101100101011000010011101021212121212121112222221211111221222211121111211111121122221122221221212211111111111111111", "positions_angstrom": [[8.899, 4.9, 17.762], [4.482, 8.693, 9.759], [0.344, 5.976, 6.082], [9.718, 9.804, 5.27], [4.262, 2.7, 10.311], [4.152, 6.838, 7.768], [7.251, 0.693, 5.154], [8.844, 4.546, 11.308], [0.529, 8.757, 7.389], [6.287, 0.598, 12.628], [0.458, 9.596, 8.761], [3.5, 6.407, 6.341], [6.097, 5.972, 11.599], [6.832, 5.11, 6.632], [0.654, 3.058, 7.813], [5.507, 4.121, 6.5], [7.077, 0.075, 9.571], [0.235, 8.097, 10.573], [7.947, 5.621, 8.98], [6.113, 8.684, 7.774], [0.928, 2.477, 10.454], [5.444, 3.552, 9.613], [8.615, 5.812, 10.432], [4.323, 5.068, 5.885], [2.859, 7.079, 16.562], [1.528, 7.116, 15.643], [3.662, 4.005, 12.523], [5.189, 3.599, 8.008], [0.201, 2.075, 9.089], [5.562, 2.706, 5.628], [7.441, 6.811, 11.095], [8.28, 10.356, 7.358], [7.643, 1.114, 11.763], [6.818, 10.139, 8.041], [4.544, 0.043, 5.238], [1.057, 1.978, 12.025], [3.924, 2.57, 11.908], [5.812, 9.681, 11.89], [9.714, 9.212, 9.82], [5.759, 1.071, 5.791], [3.595, 9.379, 7.389], [4.93, 7.132, 11.765], [6.814, 2.735, 9.813], [9.48, 6.137, 7.011], [2.646, 1.569, 12.066], [8.721, 3.647, 7.362], [3.735, 7.748, 5.379], [1.503, 8.687, 9.707], [0.486, 8.895, 5.755], [9.159, 1.812, 9.54], [10.05, 6.651, 10.324], [1.92, 6.02, 6.559], [4.563, 8.34, 8.193], [9.875, 3.963, 15.422], [1.916, 9.595, 5.31], [5.621, 4.972, 10.403], [0.292, 7.362, 5.185], [4.609, 8.679, 11.364], [7.715, 1.475, 10.147], [8.717, 0.44, 5.886], [3.476, 9.358, 5.76], [0.119, 4.393, 5.603], [10.071, 3.192, 6.597], [8.594, 4.002, 16.421], [9.642, 1.796, 5.885], [0.574, 0.648, 8.385], [3.269, 9.088, 12.114], [0.326, 0.532, 12.344], [5.169, 1.745, 12.622], [8.234, 5.179, 7.499], [6.934, 0.2, 14.033], [5.866, 0.78, 7.388], [6.474, 5.483, 22.228], [0.144, 7.186, 16.5], [4.725, 6.596, 21.937], [1.651, 0.259, 16.305], [6.472, 4.11, 23.7], [3.616, 6.806, 18.421], [1.226, 2.819, 23.328], [10.175, -0.32, 15.395], [2.976, 4.11, 23.699], [6.377, 0.268, 19.917], [8.225, 8.069, 23.324], [1.486, 3.896, 15.988], [1.227, 9.324, 21.741], [0.369, 8.277, 12.148], [8.196, 4.244, 19.638], [10.162, 0.088, 20.142], [2.973, 5.483, 22.225], [2.974, 9.36, 23.7], [9.975, 0.236, 22.224], [9.974, 4.112, 23.7], [2.975, 1.669, 23.754], [6.475, 6.919, 23.753], [1.109, 9.402, 19.644], [1.226, 4.074, 21.744], [9.388, 8.916, 16.79], [1.212, 2.085, 16.824], [3.88, 2.462, 19.077], [4.716, 5.21, 17.884], [8.136, 10.038, 17.878], [8.223, 4.074, 21.745], [8.225, 2.819, 23.327], [6.557, 3.168, 18.928], [9.975, 1.671, 23.752], [2.974, 6.918, 23.75], [4.725, 1.348, 21.937], [9.975, 6.922, 23.752], [1.662, 7.439, 19.106], [8.592, 7.06, 13.671], [4.982, 8.253, 18.586], [8.223, 9.324, 21.74], [5.362, 7.327, 14.785], [3.383, -0.052, 17.28], [9.059, 2.5, 19.34], [2.718, 0.067, 20.001], [8.224, 6.598, 21.936], [3.368, 3.919, 15.482], [1.483, 5.715, 14.791], [7.164, 6.555, 14.84], [7.699, 7.956, 16.203], [9.927, 5.318, 20.102], [1.721, 9.691, 13.134], [6.474, 0.233, 22.227], [2.431, 0.374, 14.51], [5.81, 0.994, 17.442], [9.974, 9.362, 23.693], [1.226, 8.069, 23.324], [4.724, 9.321, 21.743], [1.226, 1.35, 21.937], [7.596, 1.35, 18.487], [0.122, 6.263, 18.482], [4.726, 4.072, 21.742], [6.475, 1.669, 23.753], [6.475, 9.36, 23.699], [4.725, 8.067, 23.326], [0.68, 9.672, 17.711], [8.224, 1.35, 21.936], [2.974, 0.233, 22.228], [4.434, 0.551, 18.888], [1.224, 6.599, 21.935], [4.831, 4.192, 19.603], [9.974, 5.484, 22.228], [4.726, 2.818, 23.326], [3.311, 5.498, 20.042], [9.338, 7.816, 18.706], [6.247, 5.397, 13.089], [8.113, 2.458, 16.674], [6.534, 5.462, 20.119], [8.398, 8.941, 12.322], [9.209, 1.619, 14.328], [5.405, 3.185, 16.481], [7.221, 8.409, 19.567], [1.705, 8.297, 14.582], [1.327, 4.783, 17.718], [3.872, 5.709, 13.995], [7.313, 4.713, 15.693], [1.083, 2.612, 19.54], [10.199, 5.308, 13.093], [0.55, 3.004, 13.132], [5.521, 9.412, 16.019]]}, "run_times": ["melt and quench of 2 cells with the learned potential PET-MAD, 64 runs (161 atoms): 2,054 to 5,359 s each on 4 vCPUs (AMD EPYC, Intel Xeon).", "r²SCAN relaxation, 128 runs (161 atoms): 134 to 1,491 s each on 16 vCPUs (AMD EPYC, Intel Xeon).", "HSE06 single point, 4 runs (161 atoms): 350 to 534 s each on 16 vCPUs (AMD EPYC)."]}